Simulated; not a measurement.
{"formula": "CuInS2", "space_group": "I-42d", "property": "point defect", "of": {"defect": "N on S's site"}, "method": {"name": "HSE06 supercell at one k-point, with the atoms held where r²SCAN left them after a search in PBEsol, and corrected for its size", "program": "VASP 6.6.1, with our DFT code for the band gap and the permittivities, our DFT code for the step to the valence-band top, and pydefect 0.10.1 for the correction", "known_error": "Only two deep acceptors' levels were checked, which were 0.06 and 0.13 eV deeper than measured. Any check of this hybrid's levels against measurement, here or in the notes, used r²SCAN's step from the supercell's highest filled level to the valence-band top. None was repeated with the hybrid's own step, which is used here. That step is calculated in our DFT code, and is taken to be the same in VASP."}, "notes": ["Only the nearest neighbours are listed, so longer bonds may be left out.", "The remaining notes are on the crystal's structure and ground state.", "r²SCAN puts Cu's and Ag's filled d levels too high, so such a compound's gap is typically 0.6 to 1.1 eV too narrow, and can close."], "caution": "Some of these results are doubtful; see the notes after them.", "structure": {"cell": {"a": 5.522, "c": 11.131}, "sites": [["Cu", "4a", 0, 0, 0], ["In", "4b", 0, 0, 0.5], ["S", "8d", 0.2217, 0.25, 0.125]], "relaxed_in": "r²SCAN", "starting_structure": "a measured one from the Crystallography Open Database"}, "values": {"host_band_gap_eV": 1.19, "stable_charges": [0, -1], "transition_levels": [{"charges": "0/-1", "above_valence_band_eV": 0.43, "below_conduction_band_eV": 0.77}]}, "ground_state": {"method": "r²SCAN", "program": "our DFT code", "energy_above_hull_meV_per_atom": 0, "magnetic_order": "none"}, "notes_on_the_results": {"notes": ["Charges from +1 to −1 were calculated, in a supercell of 48 atoms whose images lie 10.4 Å apart. There, at one mean-value k-point, away from Γ, VASP relaxed six defect structures with PBEsol, and then, with r²SCAN, the best at each charge that the defect held. A relaxation stops, often at its first step in the second functional, once it is predicted to gain under 4 meV more in the first or 8 meV in the second, and that gain is counted. One that runs out of steps may have up to 50 meV left. The size correction (after Kumagai and Oba) uses a static permittivity of 11.0 to 11.5 by axis, from our DFT code's perturbation theory with r²SCAN. That functional gives this crystal a direct gap of only 0.36 eV, so the permittivity is a rough one, from a coarse k-mesh that avoids the points of high symmetry.", "VASP then ran HSE06 on three of the defect's structures and on the perfect cell, with the atoms held. Those are the states that were stable in r²SCAN or might become so, and the hybrid hasn't tested any other charge. The valence-band top is the perfect cell's highest level, moved by HSE06's own step from its k-point to the true top, and the gap of 1.2 eV is HSE06's by our DFT code. The step from the perfect cell's highest filled level to the valence-band top is 0.31 eV, by two HSE06 runs in our DFT code on r²SCAN's structures: the perfect supercell at its one k-point, and the crystal's own cell on a k-mesh. Having only one k-point shifts that level, usually downwards through the exact exchange, and counting the step from it cancels that error.", "As the Fermi level rises through the gap, the defect's charge goes from 0 to −1. (0/−1) lies 0.43 eV above the valence-band top and 0.77 eV below the conduction-band bottom. No positive state was found to be stable in the gap.", "Counting from the valence-band top, the study from r²SCAN's energies, in the same gap, has (0/−1) at 0.73 eV. Not all of that study's levels are settled.", "At a charge of −1, it has 2 Cu at 1.97 Å and 2 In at 2.11 Å, where S had 2 Cu at 2.31 Å and 2 In at 2.49 Å. At a charge of 0, with one unpaired electron and 80% of the atoms' spin on two Cu and one N, it has 2 Cu at 1.96 Å and 2 In at 2.13 Å, where S had 2 Cu at 2.31 Å and 2 In at 2.49 Å."]}, "run_times": {"this_property": ["Our DFT code, r²SCAN single point (8 atoms, 75 k-points): 6 s on 4 vCPUs (AMD EPYC).", "Our DFT code, HSE06 single point (8 atoms, 5×5×5 k-mesh): 32 s on 16 vCPUs (AMD EPYC).", "Our DFT code, r²SCAN single point with band energies (8 atoms, 147 k-points, bands at 4 k-points): 9 s on 4 vCPUs (AMD EPYC).", "Our DFT code, r²SCAN DFPT permittivity and Born charges with their ground state (8 atoms, 75 k-points): 8.7 min on 4 vCPUs (AMD EPYC).", "Our DFT code, r²SCAN DFPT Γ-point phonons with their ground state (8 atoms, 75 k-points): 4.8 min on 16 vCPUs (AMD EPYC).", "pydefect, finite-size charge corrections, 11 runs: 1 to 3 s each on 4 vCPUs, summing to 21 s.", "Our DFT code, HSE06 single point of the perfect supercell for the step to the valence-band top (48 atoms, 1 k-point): 37 s on 16 vCPUs (Intel Xeon).", "Our DFT code, HSE06 single point with band edges for the step to the valence-band top (8 atoms, 125 k-points): 26 s on 16 vCPUs (Intel Xeon).", "Its runs, timed or not, include those on the perfect crystal, and the semilocal search for the defect's structures."]}}